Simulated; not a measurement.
{"formula": "LiY2Si2", "space_group": "P4/mbm", "property": "orbital make-up of the electronic states", "method": {"name": "r²SCAN, with Löwdin's projections of the states", "program": "our DFT code", "known_error": "In our tests on 61 crystals, our DFT code and VASP agreed within 0.05 eV on a centre and 1 point on a share nine times in ten, but another choice of orbitals often changes a share by 10 to 60% of itself, and typically moves a centre by 0.1 eV, or by 0.3 for an early metal's d and 0.7 for a metal's p."}, "notes": ["Our DFT code projects the states on free atoms' orbitals, made orthogonal by Löwdin's method, and our own script averages over energy, so counts and shares are approximate."], "caution": "The crystal's structure or ground state is in some doubt; see the notes after the results.", "values": {"filled_shells": null, "shares_at_the_fermi_level_percent": null}, "structure": {"cell": {"a": 7.215, "c": 4.147}, "sites": [["Li", "2a", 0, 0, 0], ["Y", "4h", 0.1787, 0.6787, 0.5], ["Si", "4g", 0.3825, 0.8825, 0]], "relaxed_in": "r²SCAN", "starting_structure": "a calculated one from the Materials Project"}, "ground_state": {"method": "r²SCAN", "program": "our DFT code", "energy_above_hull_meV_per_atom": 53, "magnetic_order": "ferromagnetic"}, "notes_on_the_results": {"notes": ["A run for this analysis departs from the ground state's: a moment differs by 0.47 μB. So one of the two isn't converged, or they are in different states. For that reason its figures, which follow, don't count as the crystal's values. Filled states per atom, of the shells that this analysis covers, with their centre, and in brackets their mean energies around the 10% and the 90% mark: Y 4d, 2.1 electrons at −1.88 eV (−6.31 to −0.23); Si 3p, 3.2 electrons at −2.26 eV (−4.78 to −0.79). Energies are from the Fermi level, and states are counted down to −17 eV. A shell may have gaps between its marks, and a little weight in a distant band can pull either one far out. The d shell of Y is wide enough to take in part of its neighbours' states, so its count can be too high.", "A run for this analysis departs from the ground state's: a moment differs by 0.47 μB. So one of the two isn't converged, or they are in different states. For that reason its figures, which follow, don't count as the crystal's values. States at the Fermi level, per eV and per atom of each element: Y 4d 0.809 and Si 3p 0.305. So the states there are 61% Y 4d, 23% Si 3p and 16% in other orbitals. The d shell of Y is wide enough to take in part of its neighbours' states, so its share can be too high. All the states, of both spins, per eV and atom: 0.530 at the Fermi level. Below it they average 0.608 over 0.3 eV and 0.532 over 1.5 eV, and above it 0.479 and 0.333. Within 1.5 eV of the Fermi level, and averaged over about 0.1 eV, that density is highest (0.63) at −0.25 eV, and stays above half of that from −2.98 to +0.62 eV, which reaches beyond those 1.5 eV. It is lowest (0.23) at +0.95 eV.", "The remaining notes are on the crystal's structure and ground state.", "DFT often gives a metal weak moments that the real one lacks, so this one's may not be real."]}, "run_times": {"this_property": ["Our DFT code, r²SCAN single point with density of states, 4 runs (10 atoms, 1,296-point k-mesh for the density of states, spin-polarised): from 26 s (225 k-points) to 86 s (832 k-points) on 16 vCPUs (AMD EPYC), summing to 3.3 min."]}}